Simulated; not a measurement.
{"material": "Ni(001) on TaN(10−10) (tungsten carbide structure)", "family": "metal films on conducting carbides and nitrides", "design": {"metal": "Ni(001)", "substrate": "theta-TaN(10-10)"}, "interface": "Ni(001) on TaN(10−10) (tungsten carbide structure)", "metal_structure": "fcc", "model": "A clean film on a clean face, at 0 K. It is strained to a common cell with at least six of its atoms to a layer, and never to a smaller one or a multiple of that, even where the two lattices match, so it usually meets the face at many different sites. The work of adhesion is the work to part them, or twice the metal's surface energy if that is less. The contact angle follows from it by the Young–Dupré equation.", "method": "r²SCAN+rVV10 with PAW at 450 eV, in the DFT code. The learned potential PET-MAD searched for the face's reconstruction and the film's placing, and DFT relaxed the lowest that it found, with the ceramic's lower half held and the film's outer layers rigid. There is no dipole correction. Each material's crystal and surface energy, and an insulator's band edges, were calculated once beforehand, and aren't among this design's timed runs.", "check_against_measurements": {"summary": "The work of adhesion was compared with published wetting, mostly read at second hand (Samsonov 1980, Xiao 1996, Nicholas 1998, Frage 2002, and others). Nearly all is of liquid drops, whose works were divided by 0.78, the median ratio of the liquids' measured tensions to the calculated surface energies. Only six pairs on these crystals were scored, too few for a verdict. Changes between Ag, Cu, Co and Ni on TiN were 0.89 J/m² off, against 1.68 for predicting none. The one change of substrate was 2.7 J/m² off, against a single doubtful angle for Co on ZrN, so the least change is supported only for a change of metal. On TiN and TiC, Ag, Cu, Co and Sn came out 0.5 to 1.2 J/m² too high. Pairs that reacted in the laboratory or were disputed were left out, though some are allowed here, such as Co on TiC. The angle was not scored, and the height is unchecked. Those six are all on the rock salt structure. Two that were found later, Cu on Mo₂C and Ag on Ti₂SnC, were missed by 0.1 and 0.2 J/m². The second was calculated to wet fully, so its value is just twice silver's surface energy. The other structures are unchecked, as are films of Sb, Bi and compounds.", "properties": {"work of adhesion": {"bar": "missed, with an error in a change of 1.30 J/m² where at most 0.45 was allowed, on 4 independent changes where 8 were needed", "least_change_taken_as_resolved": "1.5 J/m²"}}}, "warnings": ["The pair was screened for reactions by a potential with no spin, which can miss this metal's."], "work_of_adhesion_J_per_m2": 3.05, "work_to_part_J_per_m2": 3.05, "work_to_part_before_sides_relax_J_per_m2": 3.31, "work_to_part_by_PET_MAD_J_per_m2": 2.37, "given_back_as_sides_relax_J_per_m2": {"film": 0.17, "ceramic": 0.09}, "contact_angle_degrees": 87, "metal_surface_energy_J_per_m2": 2.91, "ceramic_surface_energy_mean_of_both_faces_J_per_m2": 2.44, "first_layer_above_highest_ceramic_atom_angstrom": 1.82, "first_layer_to_nearest_ceramic_atom": {"Ni–Ta": {"least_angstrom": 2.69, "mean_angstrom": 2.79, "film_atoms": 13, "film_atoms_near_the_least": 12, "near_means_within_angstrom": 0.35}, "Ni–N": {"least_angstrom": 1.85, "mean_angstrom": 2.13, "film_atoms": 13, "film_atoms_near_the_least": 9, "near_means_within_angstrom": 0.35}}, "in_the_top_angstrom_of_a_cell_of_the_bare_face": "1 N and 1 Ta", "area_angstrom2": 75.9, "film_principal_strains": [-0.0054, -0.0223], "angle_as_laid_between_film_shortest_in_plane_bond_and_face_shortest_repeat_degrees": 34.1, "k_mesh": [3, 3, 1], "crystals": ["TaN is indexed in P-6m2, with a = 2.930 Å, c = 2.880 Å, as DFT relaxed it. It started from the Crystallography Open Database's entry 1538016, which PET-MAD relaxed first."], "structure_relaxed_by_PET_MAD": {"cell_angstrom": [[0.0, 8.64, 0.0], [-8.789, 0.0, 0.0], [0.0, 0.0, 26.702]], "elements": ["Ta", "Ta", "Ta", "Ta", "Ta", "Ta", "Ta", "Ta", "Ta", "N", "N", "N", "N", "N", "N", "N", "N", "N", "Ta", "Ta", "Ta", "Ta", "Ta", "Ta", "Ta", "Ta", "Ta", "N", "N", "N", "N", "N", "N", "N", "N", "N", "Ta", "Ta", "Ta", "Ta", "Ta", "Ta", "Ta", "Ta", "Ta", "N", "N", "N", "N", "N", "N", "N", "N", "N", "Ta", "Ta", "Ta", "Ta", "Ta", "Ta", "Ta", "Ta", "Ta", "N", "N", "N", "N", "N", "N", "N", "N", "N", "Ni", "Ni", "Ni", "Ni", "Ni", "Ni", "Ni", "Ni", "Ni", "Ni", "Ni", "Ni", "Ni", "Ni", "Ni", "Ni", "Ni", "Ni", "Ni", "Ni", "Ni", "Ni", "Ni", "Ni", "Ni", "Ni", "Ni", "Ni", "Ni", "Ni", "Ni", "Ni", "Ni", "Ni", "Ni", "Ni", "Ni", "Ni", "Ni", "Ni", "Ni", "Ni", "Ni", "Ni", "Ni", "Ni", "Ni", "Ni", "Ni", "Ni", "Ni", "Ni"], "positions_angstrom": [[-1.488, 7.183, 5.958], [-4.418, 7.183, 5.958], [-7.348, 7.183, 5.958], [-1.488, 1.423, 5.958], [-4.418, 1.423, 5.958], [-7.348, 1.423, 5.958], [-1.488, 4.303, 5.958], [-4.418, 4.303, 5.958], [-7.348, 4.303, 5.958], [-0.025, 8.622, 5.5], [-2.955, 8.622, 5.5], [-5.885, 8.622, 5.5], [-0.025, 2.862, 5.5], [-2.955, 2.862, 5.5], [-5.885, 2.862, 5.5], [-0.025, 5.742, 5.5], [-2.955, 5.742, 5.5], [-5.885, 5.742, 5.5], [-8.789, 8.639, 8.303], [-2.93, 8.639, 8.303], [-5.859, 8.639, 8.303], [-8.789, 2.879, 8.303], [-2.93, 2.879, 8.303], [-5.859, 2.879, 8.303], [-8.789, 5.759, 8.303], [-2.93, 5.759, 8.303], [-5.859, 5.759, 8.303], [-1.465, 1.44, 9.175], [-4.395, 1.44, 9.175], [-7.324, 1.44, 9.175], [-1.465, 4.32, 9.175], [-4.395, 4.32, 9.175], [-7.324, 4.32, 9.175], [-1.465, 7.2, 9.175], [-4.395, 7.2, 9.175], [-7.324, 7.2, 9.175], [-1.46, 0.001, 10.863], [-4.39, -0.0, 10.86], [-7.322, 0.002, 10.86], [-1.467, 2.879, 10.863], [-4.394, 2.878, 10.86], [-7.326, 2.881, 10.859], [-1.464, 5.76, 10.857], [-4.391, 5.759, 10.856], [-7.324, 5.762, 10.855], [-8.784, 1.438, 11.701], [-2.93, 1.439, 11.701], [-5.857, 1.438, 11.69], [-8.794, 4.317, 11.702], [-2.934, 4.316, 11.704], [-5.864, 4.317, 11.689], [-8.78, 7.2, 11.703], [-2.92, 7.2, 11.702], [-5.85, 7.199, 11.689], [-8.778, 8.647, 13.461], [-2.921, 8.624, 13.458], [-5.841, 8.64, 13.436], [-8.796, 2.897, 13.457], [-2.939, 2.873, 13.462], [-5.877, 2.88, 13.436], [-8.788, 5.778, 13.444], [-2.929, 5.743, 13.445], [-5.858, 5.76, 13.424], [-1.462, 1.44, 14.08], [-4.394, 1.415, 14.125], [-7.321, 1.466, 14.125], [-1.482, 4.324, 14.126], [-4.451, 4.293, 14.112], [-7.345, 4.374, 14.103], [-1.443, 7.197, 14.125], [-4.37, 7.148, 14.104], [-7.265, 7.227, 14.113], [-7.514, 13.857, 15.814], [-8.272, 8.781, 16.08], [-9.625, 6.803, 15.88], [-8.925, 12.024, 16.081], [-10.257, 10.08, 15.939], [-11.587, 8.136, 16.081], [-12.997, 6.304, 15.814], [-10.882, 13.362, 15.879], [-12.236, 11.385, 16.08], [-13.603, 9.459, 15.881], [-6.411, 7.389, 15.823], [-14.096, 12.776, 15.82], [-6.906, 10.709, 15.881], [-5.863, 5.762, 17.656], [-6.52, 9.074, 17.698], [-7.899, 7.043, 17.685], [-7.165, 12.397, 17.688], [-8.557, 10.418, 17.755], [-9.915, 8.413, 17.751], [-11.279, 6.408, 17.697], [-9.23, 13.756, 17.697], [-10.596, 11.753, 17.751], [-11.956, 9.748, 17.755], [-13.348, 7.766, 17.688], [-12.613, 13.124, 17.686], [-13.99, 11.094, 17.698], [-7.551, 14.07, 19.469], [-8.228, 8.753, 19.469], [-9.58, 6.759, 19.469], [-8.904, 12.076, 19.469], [-10.256, 10.082, 19.469], [-11.608, 8.088, 19.469], [-12.96, 6.094, 19.469], [-10.932, 13.405, 19.469], [-12.284, 11.411, 19.469], [-13.636, 9.417, 19.469], [-6.199, 7.424, 19.469], [-14.312, 12.74, 19.469], [-6.875, 10.747, 19.469], [-5.861, 5.762, 21.202], [-6.537, 9.085, 21.202], [-7.889, 7.091, 21.202], [-7.213, 12.408, 21.202], [-8.566, 10.414, 21.202], [-9.918, 8.42, 21.202], [-11.27, 6.427, 21.202], [-9.242, 13.738, 21.202], [-10.594, 11.744, 21.202], [-11.946, 9.75, 21.202], [-13.298, 7.756, 21.202], [-12.622, 13.073, 21.202], [-13.974, 11.079, 21.202]]}, "structure_relaxed_by_DFT": {"cell_angstrom": [[0.0, 8.64, 0.0], [-8.789, 0.0, 0.0], [0.0, 0.0, 26.702]], "elements": ["Ta", "Ta", "Ta", "Ta", "Ta", "Ta", "Ta", "Ta", "Ta", "N", "N", "N", "N", "N", "N", "N", "N", "N", "Ta", "Ta", "Ta", "Ta", "Ta", "Ta", "Ta", "Ta", "Ta", "N", "N", "N", "N", "N", "N", "N", "N", "N", "Ta", "Ta", "Ta", "Ta", "Ta", "Ta", "Ta", "Ta", "Ta", "N", "N", "N", "N", "N", "N", "N", "N", "N", "Ta", "Ta", "Ta", "Ta", "Ta", "Ta", "Ta", "Ta", "Ta", "N", "N", "N", "N", "N", "N", "N", "N", "N", "Ni", "Ni", "Ni", "Ni", "Ni", "Ni", "Ni", "Ni", "Ni", "Ni", "Ni", "Ni", "Ni", "Ni", "Ni", "Ni", "Ni", "Ni", "Ni", "Ni", "Ni", "Ni", "Ni", "Ni", "Ni", "Ni", "Ni", "Ni", "Ni", "Ni", "Ni", "Ni", "Ni", "Ni", "Ni", "Ni", "Ni", "Ni", "Ni", "Ni", "Ni", "Ni", "Ni", "Ni", "Ni", "Ni", "Ni", "Ni", "Ni", "Ni", "Ni", "Ni"], "positions_angstrom": [[-1.488, 7.183, 5.958], [-4.418, 7.183, 5.958], [-7.348, 7.183, 5.958], [-1.488, 1.423, 5.958], [-4.418, 1.423, 5.958], [-7.348, 1.423, 5.958], [-1.488, 4.303, 5.958], [-4.418, 4.303, 5.958], [-7.348, 4.303, 5.958], [-0.025, 8.622, 5.5], [-2.955, 8.622, 5.5], [-5.885, 8.622, 5.5], [-0.025, 2.862, 5.5], [-2.955, 2.862, 5.5], [-5.885, 2.862, 5.5], [-0.025, 5.742, 5.5], [-2.955, 5.742, 5.5], [-5.885, 5.742, 5.5], [-8.789, 8.639, 8.303], [-2.93, 8.639, 8.303], [-5.859, 8.639, 8.303], [-8.789, 2.879, 8.303], [-2.93, 2.879, 8.303], [-5.859, 2.879, 8.303], [-8.789, 5.759, 8.303], [-2.93, 5.759, 8.303], [-5.859, 5.759, 8.303], [-1.465, 1.44, 9.175], [-4.395, 1.44, 9.175], [-7.324, 1.44, 9.175], [-1.465, 4.32, 9.175], [-4.395, 4.32, 9.175], [-7.324, 4.32, 9.175], [-1.465, 7.2, 9.175], [-4.395, 7.2, 9.175], [-7.324, 7.2, 9.175], [-1.461, 0.001, 10.867], [-4.39, -0.001, 10.861], [-7.324, 0.0, 10.861], [-1.467, 2.879, 10.867], [-4.394, 2.88, 10.861], [-7.328, 2.881, 10.861], [-1.464, 5.76, 10.859], [-4.393, 5.759, 10.857], [-7.325, 5.76, 10.857], [-8.786, 1.442, 11.706], [-2.932, 1.439, 11.706], [-5.859, 1.44, 11.691], [-8.795, 4.32, 11.707], [-2.937, 4.318, 11.709], [-5.865, 4.322, 11.697], [-8.781, 7.202, 11.709], [-2.924, 7.2, 11.707], [-5.853, 7.199, 11.697], [-8.781, 8.645, 13.441], [-2.926, 8.627, 13.439], [-5.848, 8.641, 13.41], [-8.793, 2.892, 13.439], [-2.938, 2.874, 13.441], [-5.87, 2.879, 13.41], [-8.79, 5.773, 13.414], [-2.928, 5.747, 13.414], [-5.859, 5.76, 13.413], [-1.465, 1.44, 14.037], [-4.405, 1.413, 14.089], [-7.314, 1.467, 14.09], [-1.49, 4.328, 14.09], [-4.453, 4.293, 14.106], [-7.348, 4.375, 14.096], [-1.44, 7.192, 14.09], [-4.371, 7.145, 14.095], [-7.266, 7.227, 14.106], [-7.52, 13.92, 15.823], [-8.257, 8.763, 16.078], [-9.631, 6.805, 15.871], [-8.904, 12.048, 16.079], [-10.254, 10.083, 15.884], [-11.604, 8.117, 16.08], [-12.987, 6.246, 15.824], [-10.879, 13.358, 15.871], [-12.253, 11.401, 16.078], [-13.597, 9.462, 15.87], [-6.356, 7.412, 15.838], [-14.152, 12.753, 15.837], [-6.912, 10.701, 15.87], [-5.859, 5.762, 17.654], [-6.518, 9.082, 17.684], [-7.898, 7.046, 17.662], [-7.167, 12.399, 17.662], [-8.566, 10.416, 17.722], [-9.915, 8.421, 17.719], [-11.271, 6.408, 17.683], [-9.239, 13.756, 17.683], [-10.594, 11.743, 17.718], [-11.943, 9.748, 17.722], [-13.342, 7.766, 17.662], [-12.611, 13.117, 17.662], [-13.991, 11.082, 17.684], [-7.55, 14.07, 19.458], [-8.226, 8.753, 19.458], [-9.578, 6.759, 19.458], [-8.902, 12.076, 19.458], [-10.254, 10.082, 19.458], [-11.607, 8.088, 19.458], [-12.959, 6.094, 19.458], [-10.93, 13.405, 19.458], [-12.283, 11.412, 19.458], [-13.635, 9.418, 19.458], [-6.198, 7.424, 19.458], [-14.311, 12.741, 19.458], [-6.874, 10.747, 19.458], [-5.86, 5.762, 21.192], [-6.536, 9.085, 21.192], [-7.888, 7.092, 21.192], [-7.212, 12.408, 21.192], [-8.564, 10.415, 21.192], [-9.916, 8.421, 21.192], [-11.268, 6.427, 21.192], [-9.24, 13.738, 21.192], [-10.592, 11.744, 21.192], [-11.945, 9.75, 21.192], [-13.297, 7.756, 21.192], [-12.621, 13.073, 21.192], [-13.973, 11.079, 21.192]]}, "run_times": ["search of a film's placings with PET-MAD (124 atoms): 128 s on 16 vCPUs (AMD EPYC).", "r²SCAN+rVV10 relaxation of a slab (124 atoms): 339 s on 60 vCPUs (Intel Xeon).", "r²SCAN+rVV10 relaxation of a slab, 4 runs (52 to 72 atoms): 81 to 481 s each on 16 vCPUs (AMD EPYC, Intel Xeon)."]}